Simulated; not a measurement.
{"formula": "Mg2Ag2Ga", "space_group": "C2/m", "property": "Bader charges", "method": {"name": "r²SCAN, with Bader's analysis of the density", "program": "our DFT code", "known_error": "In our tests on over 100 crystals, our DFT code's and VASP's mean charges of an element differed by 0.01 e in the median, and by about 0.3 e at most, in perchlorates, where our DFT code's match a calculation with all the electrons."}, "notes": ["Sites are numbered by element in the order of the structure's list, and are given only where an element's atoms differ by 0.05 e or more.", "A Bader charge is not an oxidation state: in a salt it's usually smaller, and in an alloy it also counts how the atoms share the space.", "Our own script averages the atoms' charges, and gives any maximum of the density on a bond between two like atoms of a non-metal or metalloid to those atoms.", "Electrons between the atoms, as in an electride, count as an atom's unless the density has a maximum there."], "structure": {"cell": {"a": 10.746, "b": 3.049, "c": 11.806, "beta": 110.33}, "sites": [["Mg", "4i", 0.0459, 0, 0.1861], ["Mg", "4i", 0.1981, 0, 0.5976], ["Ag", "4i", 0.3609, 0, 0.9816], ["Ag", "4i", 0.4672, 0, 0.6078], ["Ga", "4i", 0.3164, 0, 0.196]], "relaxed_in": "r²SCAN", "starting_structure": "a calculated one from the Alexandria database"}, "values": {"mean_charges_e": {"Mg": 1.52, "Ag": -1.11, "Ga": -0.82}, "charges_of_unlike_sites_e": {"Ag1": -0.69, "Ag2": -1.54}, "mean_basin_volumes_Å3": {"Mg": 6.9, "Ag": 26.5, "Ga": 24.0}}, "ground_state": {"method": "r²SCAN", "program": "our DFT code", "energy_above_hull_meV_per_atom": 30, "magnetic_order": "none"}, "run_times": {"this_property": ["Our DFT code, r²SCAN single point with Bader charges (10 atoms, 540 k-points): 19 s on 16 vCPUs (Intel Xeon)."]}}